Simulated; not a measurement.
{"formula": "Ti4Ni15Sb", "space_group": "P4/mmm", "property": "plasma frequency and Fermi velocity", "method": {"name": "r²SCAN", "program": "The DFT code and BoltzTraP2 26.3.1", "known_error": "In our tests on 28 metals, its plasma frequencies missed the measured ones by 13% in the median and were mostly too high, most of all in the magnets Fe and FeSn, at 1.7 and 2.6 times the measured."}, "notes": ["BoltzTraP2 interpolated the bands from 570 irreducible k-points. The sums over the Fermi surface are at 300 K, without spin–orbit coupling. The plasma frequency is Drude's, unscreened. All electrons are taken to have one mean free path λ, which isn't calculated. Correlations that make electrons heavier are left out."], "structure": {"cell": {"a": 3.599, "c": 17.959}, "sites": [["Ti", "2g", 0, 0, 0.2038], ["Ti", "2g", 0, 0, 0.4011], ["Ni", "1c", 0.5, 0.5, 0], ["Ni", "2e", 0, 0.5, 0.5], ["Ni", "2h", 0.5, 0.5, 0.2043], ["Ni", "2h", 0.5, 0.5, 0.4015], ["Ni", "4i", 0, 0.5, 0.1066], ["Ni", "4i", 0, 0.5, 0.3032], ["Sb", "1a", 0, 0, 0]], "relaxed_in": "r²SCAN", "starting_structure": "a calculated one from the Alexandria database"}, "values": {"plasma_frequency_eV": 1.81, "rms_fermi_velocity_1e5_m_per_s": 2.06, "resistivity_times_mean_free_path_1e-16_ohm_m2": 38.0, "lowest_plasma_frequency_eV": 0.5, "highest_plasma_frequency_eV": 2.19, "resistivity_times_mean_free_path_along_best_axis_1e-16_ohm_m2": 26.2, "resistivity_times_mean_free_path_along_worst_axis_1e-16_ohm_m2": 365}, "ground_state": {"method": "r²SCAN", "program": "dft", "energy_above_hull_meV_per_atom": 18, "magnetic_order": "none"}, "notes_on_the_results": {"notes": ["The plasma frequency is 2.19 eV in the ab plane and 0.50 along c, with a root mean square of 1.81. On their own k-mesh, these sums have 0.34 states per eV and atom at the Fermi level.", "The resistivity times λ is 26.2 × 10⁻¹⁶ Ω m² in the ab plane and 365 along c, with a harmonic mean of 38.0."]}, "run_times": {"this_property": ["r²SCAN single point with band energies, 8 runs (20 atoms, 256 k-points): from 12 s (bands at 45 k-points) to 51 s (bands at 320 k-points) on 16 vCPUs, summing to 4.5 min.", "BoltzTraP2, band interpolation and Boltzmann transport, 4 runs (20 atoms, 13 bands): from 3 s (45 irreducible k-points) to 6 s (570 irreducible k-points) on 4 vCPUs (Intel Xeon), summing to 18 s.", "Together these used 72 vCPU-minutes."]}}